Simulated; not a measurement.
{"formula": "Ba2PdPtIn4", "space_group": "Amm2", "property": "surface energy and work function", "of": {"face": "(1 0 0)", "terminations": ["In, with BaPt at 1.55 Å beneath it as cut", "In, with BaPd at 1.56 Å beneath it as cut"]}, "method": {"name": "r²SCAN on a slab", "program": "dft", "known_error": "In our r²SCAN tests, work functions were 0.2 eV too low on average and up to 0.7 (37 faces of 16 crystals), and five elements' mean surface energies within 21% of measurement; compounds' are untested."}, "notes": ["The surface stress is rough: in our test on one face of a metal, it went from 0.8 to 1.9 N/m with the mesh and the thickness.", "The slab's two sides differ, so its energy and stress are their means, and any pair of numbers is in the order of the terminations.", "The slab is bare and stoichiometric. A learned potential (PET-OMat) chose its cut and starting positions, from which r²SCAN relaxed it, with its middle held. A reconstruction may have been missed, and no other thickness was tried.", "The values leave out spin–orbit coupling."], "structure": {"cell": {"a": 8.077, "b": 4.546, "c": 11.853}, "sites": [["Ba", "2a", 0, 0, 0], ["Ba", "2b", 0.5, 0, 0.0973], ["Pd", "2a", 0, 0, 0.2722], ["Pt", "2b", 0.5, 0, 0.8229], ["In", "4c", 0.1933, 0, 0.7152], ["In", "4c", 0.3075, 0, 0.3804]], "relaxed_in": "r²SCAN", "starting_structure": "a calculated one from the Open Quantum Materials Database", "slab": {"atoms": 16, "thickness_A": 16.2, "surface_cell": {"a": 4.55, "b": 6.35, "gamma": 69.0}}}, "values": {"mean_surface_energy_J_per_m2": 0.82, "work_function_eV": [3.74, 3.78], "mean_tensile_surface_stress_averaged_over_directions_N_per_m": 0.5, "outer_atoms_move_out_from_slab_middle_A": [{"In": -0.11}, {"In": -0.12}]}, "ground_state": {"method": "r²SCAN", "program": "dft", "energy_above_hull_meV_per_atom": 3, "magnetic_order": "none"}, "notes_on_the_results": {"notes": ["The cut breaks 14.8 Ba–In (3.64 to 3.65 Å), 7.4 In–In (3.14 Å), 3.7 Ba–Ba (4.20 Å), 3.7 Pd–In (2.80 Å) and 3.7 Pt–In (2.79 Å) bonds per nm², for the two new faces together.", "Another cut of this face gives 0.84 J/m², as the mean of its two sides.", "Another cut of this face gives 0.89 J/m²."]}, "run_times": {"this_property": ["The learned potential PET-OMat, first guess at the structure, which DFT may not use (8 atoms): 11 s on 4 vCPUs (Intel Xeon).", "The learned potential PET-OMat, screening and relaxations of candidate slabs, 3 runs (at most 112 atoms): from 24 s (1 face) to 1.8 min (13 faces) on 16 vCPUs (Intel Xeon), summing to 2.6 min.", "r²SCAN relaxation in a fixed cell, 6 runs (cell with vacuum): from 29 s (16 atoms, 64 k-points, 5 steps) to 1.9 min (40 atoms, 20 k-points, 6 steps) on 16 vCPUs, summing to 7.2 min.", "r²SCAN single point, 11 runs: from 20 s (8 atoms, 1,296 k-points) to 83 s (48 atoms, 42 k-points, cell with vacuum) on 16 vCPUs, summing to 9.6 min.", "Together these used 5.2 vCPU-hours.", "These runs were for 6 cuts of its faces together."]}}